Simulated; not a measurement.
{"formula": "Na2Ti6O13", "space_group": "C2/m", "property": "spin–orbit splittings at the band edges", "method": {"name": "r²SCAN with spin–orbit coupling", "program": "dft", "known_error": "In our tests on 11 semiconductors with no atom heavier than tellurium, r²SCAN's split-off energies were typically 5% under the measured ones (in Carrier and Wei, arXiv:cond-mat/0403409), while its gaps are usually too narrow, and its spin splittings have had only one test against measurement (Sakano et al., arXiv:1205.3005)."}, "notes": ["The bands, and so the gap, were made self-consistent with spin–orbit coupling, with no atom moved.", "The crystal has an inversion, which with time reversal keeps every level twofold, so no band's spins are split.", "Coordinates of k are in the reciprocal axes of the conventional cell.", "The remaining notes are on the crystal's structure and ground state.", "In a wide-gap oxide of Ti, V, Nb, Ta, Mo or W, the gap in r²SCAN is typically 0 to 15% below the measured edge of absorption, by our tests."], "values": {"r²SCAN_gap_without_the_coupling_eV": 3.46, "r²SCAN_gap_with_the_coupling_eV": 3.46, "valence_top_at": "near k = (0.33, 0.42, −0.21)", "conduction_bottom_at": "near k = (1, 0.33, 0)", "valence_spin_splitting_meV": 0, "valence_spin_splitting_coefficient_α_eV_Å": 0, "conduction_spin_splitting_meV": 0, "conduction_spin_splitting_coefficient_α_eV_Å": 0}, "measured": ["Measured: band gap 3.5 eV (powder)."], "structure": {"cell": {"a": 15.103, "b": 3.727, "c": 9.204, "beta": 98.97}, "sites": [["Na", "4i", 0.4618, 0, 0.2667], ["Ti", "4i", 0.1148, 0, 0.0956], ["Ti", "4i", 0.1655, 0, 0.4356], ["Ti", "4i", 0.227, 0, 0.7696], ["O", "2a", 0, 0, 0], ["O", "4i", 0.0699, 0, 0.2917], ["O", "4i", 0.1262, 0, 0.6141], ["O", "4i", 0.1625, 0, 0.9127], ["O", "4i", 0.2407, 0, 0.2464], ["O", "4i", 0.2974, 0, 0.571], ["O", "4i", 0.3557, 0, 0.8819]], "relaxed_in": "r²SCAN", "starting_structure": "a measured one from the Crystallography Open Database"}, "ground_state": {"method": "r²SCAN", "program": "dft", "energy_above_hull_meV_per_atom": 0, "magnetic_order": "none"}, "notes_on_the_results": {"notes": ["Without the coupling, neither edge is a threefold level that lies clear of the other bands, so no split-off energy is given."]}, "run_times": {"this_property": ["r²SCAN+SOC single point with band energies (21 atoms, 48 k-points, with a search for the band edges over many further k-points): 17 s on 16 vCPUs (AMD EPYC)."]}}